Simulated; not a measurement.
{"formula": "CaCl2", "space_group": "Pnnm", "property": "relaxed structure and ground state", "method": {"name": "r²SCAN+D3", "program": "dft", "in_general": "The crystal is relaxed with density functional theory in a plane-wave PAW code, using r²SCAN+D3, with spin. That is r²SCAN, a meta-GGA functional, with the D3(BJ) correction for dispersion forces. DFT starts from a learned potential's guess (PET-MAD or PET-OMat) where that lies near the starting structure, and from the starting structure too where the guess goes far. A few collinear magnetic orders are tried wherever a moment survives, and the relaxation keeps the starting symmetry unless such an order lowers it. All this is at 0 K, for perfectly ordered crystals, without zero-point energy, spin–orbit coupling or a Hubbard U. D3 adds an attraction between pairs of atoms, whose strength goes by their elements and their numbers of neighbours. It is used with Becke–Johnson damping and without its three-body term. D4 has one, but its pair terms differ too, since they depend on charges and have other fitted numbers. In the binding between layers, chains or molecules, that difference outweighed the triples in about half of 38 crystals that we compared. For some elements the pairs' strength can change abruptly with the number of neighbours, which put steps of up to 75 meV per atom in the energies of their measured crystals as we scaled the cells. Such steps turned up with Cr, Mn, Fe, Co, Ni, Ge, Mo, Tc, Ru, Pd, In, Sn, W, Re, Tl and Pb, though seldom with some of them."}, "values": {"volume_Å3_per_atom": 27.41, "density_g_per_cm3": 2.24, "formation_energy_eV_per_atom": -2.805, "band_gap_eV": 6.07, "least_direct_gap_eV": 6.08, "magnetic_order": "none"}, "structure": {"cell": {"a": 6.167, "b": 6.457, "c": 4.13}, "sites": [["Ca", "2a", 0, 0, 0], ["Cl", "4g", 0.264, 0.3396, 0]], "relaxed_in": "r²SCAN+D3", "starting_structure": "a measured one from the Crystallography Open Database", "before_relaxation": {"space_group": "Pnnm", "cell": {"a": 6.24, "b": 6.43, "c": 4.2}, "sites": [["Ca", "2a", 0, 0, 0], ["Cl", "4g", 0.275, 0.325, 0]]}}, "measured": ["Measured at an unlisted temperature: a = 6.240 Å, b = 6.430 Å and c = 4.200 Å (Zeitschrift für Kristallographie 90, 374, 1935; COD 1011280). Cells that old were often given in kX units, and so may be 0.2% too short. The relaxed volume is 2.4% smaller. In the measured cell, the relaxed fractional coordinates put every atom within 0.12 Å of its measured place."], "notes_on_the_results": {"notes": ["Relaxed CaCl₂: space group Pnnm, 6 atoms in the primitive cell, 27.41 Å³ per atom, 2.24 g/cm³", "Neighbours: Ca has 6 Cl at 2.73 Å [CaCl₆ octahedron, angles 82 to 98°]. Cl has 3 Ca at 2.73 Å.", "Formation energy: −2.805 eV per atom, from fcc Ca (space group Fm-3m) and Cl₂ molecules.", "Magnetism: no moments survive from a start with parallel spins.", "Band gap (r²SCAN+D3): 6.07 eV, indirect, from a point near k = (0.28, 0, 0) to Γ. At their nearest, the two edges' k-points lie 0.28 Å⁻¹ apart. The least direct gap is 6.08 eV, at Γ. Here k is in the reciprocal axes of the conventional cell."]}, "run_times": {"this_calculation": ["r²SCAN+D3 single point, 2 runs (6 atoms): 4 s (240 k-points) and 5 s (54 k-points, spin-polarised) on 4 vCPUs.", "r²SCAN+D3 relaxation (6 atoms, 54 k-points, 5 steps): 5 s on 4 vCPUs (AMD EPYC).", "r²SCAN+D3 single point with band energies, 3 runs (6 atoms, 54 k-points): from 3 s (bands at 11 k-points) to 5 s (bands at 87 k-points) on 4 vCPUs (AMD EPYC), summing to 11 s.", "s-dftd3, D3 dispersion energies at several volumes (6 atoms): 1 s on 4 vCPUs (AMD EPYC).", "Together these used 1.7 vCPU-minutes."]}}